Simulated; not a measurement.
{"formula": "BaCu2Ag", "space_group": "R-3m", "property": "electric field gradients and quadrupole couplings", "method": {"name": "r²SCAN", "program": "dft", "known_error": "In our tests on 74 crystals, 83 quadrupole couplings of various elements lay typically 10% from the measured ones, and within 25% four times in five, though small ones can be far off."}, "notes": ["The gradients are for atoms at rest. Vzz is the tensor's principal value of largest size. A coupling is the size of eQVzz/h, for the isotope's tabulated quadrupole moment Q (Stone, IAEA, INDC(NDS)-0833, 2021)."], "caution": "Some of these results are doubtful; see the notes after them.", "values": {"sites": {"Ba": {"Vzz_1e21_V_per_m2": -9.9, "asymmetry": 0.0, "isotope": "137Ba", "quadrupole_coupling_size_MHz": 56.5, "highest_NQR_line_MHz": 28.3}, "Cu": {"Vzz_1e21_V_per_m2": 6.49, "asymmetry": 0.0, "Vzz_axis": "along c", "isotope": "63Cu", "quadrupole_coupling_size_MHz": 34.5, "highest_NQR_line_MHz": 17.3}, "Ag": {"Vzz_1e21_V_per_m2": 12.5, "asymmetry": 0.0}}}, "structure": {"cell": {"a": 4.456, "c": 16.377}, "sites": [["Ba", "3a", 0, 0, 0], ["Cu", "6c", 0, 0, 0.1888], ["Ag", "3b", 0, 0, 0.5]], "relaxed_in": "r²SCAN", "starting_structure": "a calculated one from the Alexandria database"}, "ground_state": {"method": "r²SCAN", "program": "dft", "energy_above_hull_meV_per_atom": 87, "magnetic_order": "none"}, "notes_on_the_results": {"notes": ["By Löwdin's projections, Cu's d orbitals hold 9.80 electrons, and dxy + dx²−y² − (dxz + dyz)/2 − dz² is −0.01, with z along the axis of Vzz. These counts move charge from anions to cations, so they compare only between sites with like neighbours, and to about 0.03 electron. A positive imbalance makes Vzz more positive, but uneven p orbitals, which aren't counted, often outweigh it.", "At Ba and Ag, a coarser mesh of k-points may change the gradient by up to a quarter, or by 0.04 × 10²¹ V/m² where it is small."]}, "run_times": {"this_property": ["r²SCAN single point with electric field gradients, 2 runs (4 atoms): 12 s (5,324 k-points) and 33 s (12,800 k-points) on 16 vCPUs (Intel Xeon).", "r²SCAN single point (4 atoms, 2,560 k-points): 32 s on 4 vCPUs (Intel Xeon).", "Together these used 14 vCPU-minutes."]}}